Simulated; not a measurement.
{"formula": "YPdPt2Ge2", "space_group": "P-3m1", "property": "optical response and colour of a metal", "method": {"name": "r²SCAN", "program": "dft", "known_error": "In our tests on 21 metals, its reflectance near 633 nm missed the measured one by 4 percentage points in the median, but by 19 to 28 in copper, TiN and AuAl₂, and in an earlier test by 38 in VN."}, "notes": ["The spectrum is that of independent particles, without local fields or spin–orbit coupling. The free electrons' damping isn't calculated, but taken as 0.1 eV. The transitions between bands are smeared by 0.1 eV, and their lifetimes, which would smooth peaks and dips, are left out.", "A reflectance is a flat surface's at normal incidence, and the colour is that of its mirror reflection in daylight. They and ε are means over polarisations. The film is free-standing and has that mean ε, and the sunlight is AM1.5G. The sphere is far smaller than the wavelength, and a value for a range is a mean over photon energy. The dip is the lowest clear local minimum from 390 to 750 nm, and its place is only rough.", "The lowest plasmon is taken as the first energy at which ε₁ rises through zero with an ε₂ under 2, or under 5 if that zero is sharp. The strongest peak of energy loss can lie far higher. Over 8 eV ε₁ often grazes zero, so the plasmon can be many eV wide, and another zero could have counted. Its energy hasn't been tested against measurement."], "structure": {"cell": {"a": 4.277, "c": 6.694}, "sites": [["Y", "1a", 0, 0, 0], ["Pd", "1b", 0, 0, 0.5], ["Pt", "2d", "1/3", "2/3", 0.2887], ["Ge", "2d", "1/3", "2/3", 0.6975]], "relaxed_in": "r²SCAN", "starting_structure": "a calculated one from the Alexandria database"}, "values": {"unscreened_plasma_energy_of_free_electrons_eV": 5.06, "least_unscreened_plasma_energy_over_polarisations_eV": 1.84, "polarisation_of_plasmon_and_onset": "across c", "lowest_plasmon_eV": 14.04, "interband_onset_eV": null, "reflectance_percent": {"450 nm": 41, "550 nm": 55, "633 nm": 61, "650 nm": 62}, "permittivity_at_633_nm": {"ε1": -2.6, "ε2": 12}, "dip_in_reflectance": {"wavelength_nm": 400, "reflectance_percent": 35}, "interband_ε2": {"0.5 eV": 57, "0.75 eV": 43, "1 eV": 27, "1.25 eV": 22, "1.5 eV": 16, "2 eV": 12, "3 eV": 8.8, "5 eV": 8.2}, "plasmonic_quality_−ε1/ε2_at_633_nm": 0.21, "colour_CIELAB": {"L*": 79, "a*": 3, "b*": 15, "C*": 15}, "sunlight_absorbed_by_an_opaque_piece_percent": 39, "daylight_through_a_10_nm_film_percent": 36, "width_of_hyperbolic_range_eV": 0.0, "absorption_of_a_small_sphere_in_water_um2_per_um3": {"400 to 700 nm": 23, "700 to 1350 nm": 3.8}, "mean_interband_ε2_from_800_to_2500_nm": 31}, "ground_state": {"method": "r²SCAN", "program": "dft", "energy_above_hull_meV_per_atom": 29, "magnetic_order": "none"}, "notes_on_the_results": {"notes": ["The free electrons' plasma energy is 5.06 eV (6.1 across c and 1.8 along c). The plasmon is given for light polarised across c, where the crystal conducts best. That polarisation's ε₁ first rises through zero at 2.82 eV, but with an ε₂ of 7.8 that is too damped to count as a plasmon. The lowest zero that is sharp, or has little loss, is the plasmon at 14.04 eV.", "Up to 8 eV, the mean ε₂ of the transitions between bands has local peaks of 11 at 4.4 eV and 7.7 at 7.1 eV. For light polarised across c, the ε₂ of the transitions between bands is already over 1 at 0.3 eV, the lowest energy that is looked at, so no onset is given. A clear window, in which it stays under 1 just above the plasmon, is looked for only where the plasmon lies under 5 eV.", "At 633 nm, by axis, ε is −9.7 + 9.4i across c and 12 + 17i along c. Depending on the polarisation, it reflects 68% across c and 46% along c, a contrast of 22 points.", "Between 0.5 and 5 eV, a small sphere of it in water absorbs with its most prominent peak at 2.38 eV, where its cross-section for each volume is 30 μm² per μm³ and ε is −2.9 + 6.6i for the polarisation that absorbs most. By 5 eV that cross-section has risen further, to 58. The sphere's plasmon needs ε₁ near −3.5 and a small ε₂.", "From 0.3 eV, the lowest energy that is looked at, to 2.81 eV, ε₁ is negative for one polarisation and positive for another, and that is the widest of several such stretches. But to count as hyperbolic it has to be larger in size than ε₂ in both, and no such range is 0.05 eV wide. Within that stretch it comes nearest at 1.36 eV, where ε is −28 + 19i across c and 17 + 17i along c."]}, "run_times": {"this_property": ["r²SCAN single point with independent-particle optics (6 atoms, 700 k-points, 100 bands, k·p interpolation between the k-points): 78 s on 4 vCPUs (AMD EPYC)."]}}